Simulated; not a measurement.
{"formula": "CoRu2Al3", "space_group": "P4/mmm", "property": "magnetic ground state among collinear orders", "method": {"name": "r²SCAN", "program": "dft", "known_error": "On metals of V to Ni other than oxides and halides in our tests, it told rightly whether a magnet has a net moment or is an antiferromagnet in 82 of 96, made strong magnets' net moments 14% too large on average, and gave moments to 13 of 22 that have no magnetic order. Its competing phases and elements may have used any of our builds. Put on one zero, their energies agreed within 0.13 meV per atom in nine of ten, but about one magnetic run in fifty ended in another state."}, "notes": ["The moments are spins alone, and a site's is that within a sphere whose radius is about 0.4 of its atom's shortest bond.", "r²SCAN puts the magnetic metals Cr, Fe and Co too low in energy beside many of their compounds, so one that has been made can seem unstable, most of all where that element is among its competing phases.", "Plain r²SCAN's moments in the antiferromagnetic metals that we tested were about right where the measured ones are large, but 1 to 2 μB too high where those are about 2 μB or less. Plain r²SCAN also gives moments, small or large, to many metals that have no magnetic order."], "caution": "Some of these results are doubtful; see the notes after them.", "structure": {"cell": {"a": 2.945, "c": 8.796}, "sites": [["Co", "1a", 0, 0, 0], ["Ru", "2g", 0, 0, 0.327], ["Al", "1d", 0.5, 0.5, 0.5], ["Al", "2h", 0.5, 0.5, 0.1594]], "relaxed_in": "r²SCAN", "starting_structure": "a calculated one from the Alexandria database"}, "values": {"magnetic_order": "antiferromagnetic", "kind_of_order_is_decided_in_this_method": true, "net_moment_μB_per_formula_unit": 0.0, "site_moments_μB": {"Co": [0.72, -0.72]}, "list_of_orders": [{"order": "the ground state's order (spins opposed in half of the Co–Co pairs at 2.94 Å and all at 8.79 Å)", "energy_meV_per_magnetic_atom": -16.2}, {"order": "spins opposed in half of the Co–Co pairs at 2.94 Å and half at 8.79 Å", "energy_meV_per_magnetic_atom": -11.8}, {"order": "spins opposed in half of the Co–Co pairs at 2.94 Å and none at 8.79 Å", "energy_meV_per_magnetic_atom": -9.1}, {"order": "spins opposed in none of the Co–Co pairs at 2.94 Å and all at 8.79 Å (0.2 μB on Co)", "energy_meV_per_magnetic_atom": -3.6}, {"order": "no moments", "energy_meV_per_magnetic_atom": 0}]}, "ground_state": {"method": "r²SCAN", "program": "dft", "energy_above_hull_meV_per_atom": 22}, "notes_on_the_results": {"notes": ["By their coarse meshes of k-points, the list's energies can be several meV off.", "Another structure of this formula, one built by analogy with a form of NiRu₂Al₃, in space group Cmmm, lies 8 meV per atom below the crystal.", "Spins are opposed in half of the Co–Co pairs at 2.95 Å and in all at 4.17 Å. The spins form alternating (101) layers, 2.8 Å apart.", "This is the lowest state found from nine collinear starts. The list's distances and energies, per Co, are from rougher runs with fewer k-points, on the structure relaxed from parallel spins. With the two compared states relaxed and with the full k-points, this state lies 16.3 meV per Co below the state without moments. The list leaves out further states, from −3.4 up.", "In its magnetic order, a distortion strains the crystal by up to 0.4%, which is averaged out in the structure that is given."]}}